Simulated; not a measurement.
{"formula": "NH5VSe2O7", "space_group": "P2_1/m", "property": "magnetic ground state among collinear orders", "method": {"name": "r²SCAN+U (U = 1 eV on V)", "program": "dft", "known_error": "On oxides and halides with a U in our tests, it told rightly whether a magnet has a net moment or is an antiferromagnet in 158 of 184, missed measured ordered moments by 0.3 μB on average, and gave an order to 10 of 11 that really have none. Its competing phases and elements may have used one too. Put on one zero, their energies agreed within 0.13 meV per atom in nine of ten, but about one magnetic run in fifty ended in another state."}, "notes": ["The moments are spins alone, and a site's is that within a sphere whose radius is about 0.4 of its atom's shortest bond.", "A label such as O1 counts that element's sites, in the structure's order.", "A U can give moments to a compound with one d electron that really has none, as it does the metal SrVO₃, and VO₂, whose ions really pair."], "caution": "Some of these results are doubtful; see the notes after them.", "structure": {"cell": {"a": 4.008, "b": 10.526, "c": 7.909, "beta": 97.97}, "sites": [["N", "2e", 0.3563, 0.25, 0.9838], ["H", "2a", 0, 0, 0], ["H", "2e", 0.1894, 0.25, 0.8735], ["H", "2e", 0.2274, 0.25, 0.0869], ["H", "4f", 0.5049, 0.17, 0.9824], ["V", "2e", 0.9255, 0.25, 0.4553], ["Se", "4f", 0.207, 0.508, 0.3085], ["O", "2e", 0.5222, 0.25, 0.4635], ["O", "4f", 0.0414, 0.6244, 0.7285], ["O", "4f", 0.0728, 0.1174, 0.6319], ["O", "4f", 0.2094, 0.5517, 0.1006]], "relaxed_in": "r²SCAN+U (U = 1 eV on V)", "starting_structure": "a measured one from the Crystallography Open Database"}, "values": {"magnetic_order": "antiferromagnetic", "kind_of_order_is_decided_in_this_method": true, "net_moment_μB_per_formula_unit": 0.0, "site_moments_μB": {"V": [0.72, -0.72], "O1": [0.11, -0.11]}, "list_of_orders": [{"order": "spins opposed in none of the V–V pairs at 4.01 Å, all at 5.33 Å and all at 7.91 Å", "energy_meV_per_magnetic_atom": -2.4}, {"order": "the ground state's order (spins opposed in none of the V–V pairs at 4.01 Å, all at 5.33 Å and none at 7.91 Å)", "energy_meV_per_magnetic_atom": -2.4}, {"order": "spins opposed in all of the V–V pairs at 4.01 Å, all at 5.33 Å and all at 7.91 Å", "energy_meV_per_magnetic_atom": -1.9}, {"order": "spins opposed in all of the V–V pairs at 4.01 Å, all at 5.33 Å and none at 7.91 Å", "energy_meV_per_magnetic_atom": -1.9}, {"order": "parallel spins", "energy_meV_per_magnetic_atom": 0}]}, "ground_state": {"method": "r²SCAN+U", "program": "dft", "energy_above_hull_meV_per_atom": 60}, "notes_on_the_results": {"notes": ["By their coarse meshes of k-points, the list's energies can be several meV off.", "Spins are parallel out to 4.01 Å, and opposed in all of the V–V pairs at 5.33 Å and in all at 6.36 Å. The spins form alternating (010) layers, 5.3 Å apart.", "This is the lowest state found from 13 collinear starts. The list's distances and energies, per V, are from rougher runs with fewer k-points, on the structure relaxed from parallel spins. With the two compared states relaxed and with the full k-points, this state lies 2.4 meV per V below parallel spins. The list leaves out further states, from −1.2 up.", "The electrons with a U may settle in several states, and this is the lowest that a search found in this cell."]}}